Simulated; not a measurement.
{"formula": "SrCu6Ga6", "space_group": "Immm", "property": "electric field gradients and quadrupole couplings", "method": {"name": "r²SCAN", "program": "dft", "known_error": "In our tests on 74 crystals, 83 quadrupole couplings of various elements lay typically 10% from the measured ones, and within 25% four times in five, though small ones can be far off."}, "notes": ["The gradients are for atoms at rest. Vzz is the tensor's principal value of largest size. A coupling is the size of eQVzz/h, for the isotope's tabulated quadrupole moment Q (Stone, IAEA, INDC(NDS)-0833, 2021). A site's number counts its element's sites in the structure's order."], "caution": "Some of these results are doubtful; see the notes after them.", "values": {"sites": {"Sr": {"Vzz_1e21_V_per_m2": -2.21, "asymmetry": 0.54, "isotope": "87Sr", "quadrupole_coupling_size_MHz": 16.3, "highest_NQR_line_MHz": 2.65}, "Cu1": {"Vzz_1e21_V_per_m2": 2.17, "asymmetry": 0.7, "Vzz_axis": "along b", "isotope": "63Cu", "quadrupole_coupling_size_MHz": 11.5, "highest_NQR_line_MHz": 6.22}, "Cu2": {"Vzz_1e21_V_per_m2": 1.94, "asymmetry": 0.9, "Vzz_axis": "at 35° to its shortest bond (to Ga)", "isotope": "63Cu", "quadrupole_coupling_size_MHz": 10.3, "highest_NQR_line_MHz": 5.83}, "Ga1": {"Vzz_1e21_V_per_m2": -5.19, "asymmetry": 0.39, "isotope": "69Ga", "quadrupole_coupling_size_MHz": 21.5, "highest_NQR_line_MHz": 11.0}, "Ga2": {"Vzz_1e21_V_per_m2": 6.54, "asymmetry": 0.03, "isotope": "69Ga", "quadrupole_coupling_size_MHz": 27.0, "highest_NQR_line_MHz": 13.5}, "Ga3": {"Vzz_1e21_V_per_m2": 6.65, "asymmetry": 0.73, "isotope": "69Ga", "quadrupole_coupling_size_MHz": 27.5, "highest_NQR_line_MHz": 14.9}}}, "structure": {"cell": {"a": 5.065, "b": 8.659, "c": 8.802}, "sites": [["Sr", "2a", 0, 0, 0], ["Cu", "4h", 0, 0.2603, 0.5], ["Cu", "8k", 0.25, 0.25, 0.25], ["Ga", "4g", 0, 0.3494, 0], ["Ga", "4i", 0, 0, 0.3517], ["Ga", "4j", 0.5, 0, 0.2088]], "relaxed_in": "r²SCAN", "starting_structure": "a calculated one from the Alexandria database"}, "ground_state": {"method": "r²SCAN", "program": "dft", "energy_above_hull_meV_per_atom": 42, "magnetic_order": "none"}, "notes_on_the_results": {"notes": ["At Cu1, a coarser mesh of k-points changes the gradient by 10%.", "At Cu2, a coarser mesh of k-points changes the gradient by 10%.", "By Löwdin's projections, Cu1's d orbitals hold 9.73 electrons, and dxy + dx²−y² − (dxz + dyz)/2 − dz² is +0.01, with z along the axis of Vzz; Cu2's d orbitals hold 9.72 electrons, and dxy + dx²−y² − (dxz + dyz)/2 − dz² is +0.03, with z along the axis of Vzz. These counts move charge from anions to cations, so they compare only between sites with like neighbours, and to about 0.03 electron. A positive imbalance makes Vzz more positive, but uneven p orbitals, which aren't counted, often outweigh it.", "At Sr, Ga1, Ga2 and Ga3, a coarser mesh of k-points may change the gradient by up to a quarter, or by 0.04 × 10²¹ V/m² where it is small.", "Where the asymmetry is near 1, Vzz's sign and axis say little."]}, "run_times": {"this_property": ["r²SCAN single point with electric field gradients, 2 runs (13 atoms): 16 s (500 k-points) and 34 s (1,215 k-points) on 16 vCPUs (AMD EPYC).", "r²SCAN single point (13 atoms, 500 k-points): 21 s on 16 vCPUs (AMD EPYC).", "Together these used 19 vCPU-minutes."]}}